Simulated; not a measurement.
{"formula": "Au12Zn6Ge", "space_group": "R-3", "property": "relaxed structure and formation energy", "method": {"name": "r²SCAN", "program": "dft", "known_error": "On alloys and other crystals with few anions or none in our tests, it missed measured formation enthalpies by 0.05 eV per atom and volumes by 1.5% on average. Its competing phases and elements may have used any of our builds. Put on one zero, their energies agreed within 0.13 meV per atom in nine of ten, but about one magnetic run in fifty ended in another state."}, "notes": ["A learned potential took the relaxation's first steps, and DFT finished it. No distortion of lower symmetry was looked for, except any that an order of spins or orbitals brings, so the crystal may be unstable against one.", "The values with spin–orbit coupling rest on a further run, with no atom moved. All the others leave it out.", "The hull is built from a list of measured and predicted phases of these elements, in the same method. Most of those were relaxed by a learned potential and then loosely by DFT, which in a few left the potential's cell as it was.", "In our tests the cohesive energies of 22 transition metals missed by 0.4 eV per atom on average, and a compound carries its elements' errors in proportion.", "The states at the Fermi level are averaged over about 0.1 eV.", "A label such as Au1 counts that element's sites, in the structure's order.", "The formation energy is relative to fcc Au, hcp Zn and diamond Ge.", "Our list of phases has no other structure of this formula, so none was compared."], "structure": {"cell": {"a": 12.422, "c": 7.049}, "sites": [["Au", "18f", 0.0049, 0.1401, 0.3399], ["Au", "18f", 0.0609, 0.506, 0.6737], ["Zn", "18f", 0.0267, 0.7486, 0.3272], ["Ge", "3a", 0, 0, 0]], "relaxed_in": "r²SCAN", "before_relaxation": {"source": "a calculated one from the Alexandria database", "space_group": "R-3", "cell": {"a": 12.606, "c": 7.092}, "sites": [["Au", "18f", 0.0021, 0.1388, 0.3393], ["Au", "18f", 0.062, 0.5071, 0.6732], ["Zn", "18f", 0.0271, 0.7501, 0.3289], ["Ge", "3a", 0, 0, 0]]}}, "values": {"formation_energy_eV_per_atom": -0.107, "energy_above_hull_meV_per_atom": 61, "cohesive_energy_eV_per_atom": 2.94, "band_gap_eV": 0.0, "states_at_fermi_level_per_eV_per_atom": 0.26, "unenhanced_sommerfeld_coefficient_mJ_per_K2_per_mol_of_atoms": 0.62, "density_g_per_cm3": 14.96, "volume_Å3_per_atom": 16.53, "magnetic_order": "none", "formation_energy_with_spin_orbit_eV_per_atom": -0.113, "band_gap_with_spin_orbit_eV": 0.0, "states_at_fermi_level_with_spin_orbit_per_eV_per_atom": 0.27, "dimensions_of_bonding": 3, "is_polar": false, "nearest_neighbours_Å": {"Au–Zn": 2.66, "Au–Ge": 2.94}, "neighbours": {"Au1": "4 Zn at 2.66 to 3.06 Å, 7 Au at 2.79 to 3.10 Å and 1 Ge at 2.94 Å [cuboctahedron]", "Au2": "5 Zn at 2.68 to 2.87 Å, 6 Au at 2.79 to 3.10 Å and 1 Ge at 2.95 Å [cuboctahedron]", "Zn": "9 Au at 2.66 to 3.06 Å and 3 Zn (2 at 2.82 and 1 at 3.03 Å) [cuboctahedron]", "Ge": "12 Au (6 at 2.94 and 6 at 2.95 Å) [cuboctahedron]"}, "lowest_mixture_of_other_formulas": [{"formula": "Au5Zn3", "space_group": "Ibam", "share_of_atoms": 0.632, "formation_energy_eV_per_atom": -0.192, "structure_is_from": "the Materials Project"}, {"formula": "Au3Zn", "space_group": "Cmce", "share_of_atoms": 0.316, "formation_energy_eV_per_atom": -0.149, "structure_is_from": "the Materials Project"}, {"formula": "Ge", "share_of_atoms": 0.053}], "energy_above_that_mixture_meV_per_atom": 61}, "notes_on_the_results": {"notes": ["No lower state came from starting with parallel spins."]}, "run_times": {"relaxation_and_ground_state": ["The learned potential PET-MAD, first guess at the structure, which DFT may not use (19 atoms): 14 s on 4 vCPUs (Intel Xeon).", "r²SCAN single point, 2 runs (19 atoms): 24 s (5×5×5 k-mesh, light settings) and 28 s (32 k-points, spin-polarised) on 4 vCPUs (Intel Xeon).", "r²SCAN single point, 3 runs (19 atoms): from 13 s (5×5×5 k-mesh, spin-polarised, light settings) to 23 s (7×7×7 k-mesh) on 16 vCPUs (Intel Xeon), summing to 58 s.", "r²SCAN relaxation (19 atoms, 135 k-points, 5 steps): 32 s on 16 vCPUs (Intel Xeon).", "r²SCAN single point with band energies (19 atoms, 175 k-points, bands at 146 k-points): 21 s on 16 vCPUs (AMD EPYC).", "r²SCAN single point with density of states (19 atoms, 4×4×4 k-mesh, 8×8×8 k-mesh for the density of states): 26 s on 16 vCPUs (Intel Xeon).", "r²SCAN+SOC single point with density of states (19 atoms, 4×4×4 k-mesh, 8×8×8 k-mesh for the density of states): 78 s on 16 vCPUs (Intel Xeon).", "Together these used 62 vCPU-minutes."]}}